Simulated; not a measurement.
{"property": "migration barrier of a dopant or an impurity", "host": "CdTe", "host_structure": "zinc-blende", "guest": "Ni", "defect": "interstitial Ni", "charge": 1, "unpaired_electrons": 1, "choice_of_charge": "A rough first look in r²SCAN tried the charges +2, +1 and 0. This one was taken as the lowest of those over part of the gap. It needn't be the stable one at a given Fermi level.", "definition": "The highest point of the lowest path that was found on which the guest can travel without end in at least one direction, counted from the defect's lowest form (a form is a relaxed local minimum), at a fixed charge and spin. As for diffusion in equilibrium, the path needn't pass through that form, though a guest that starts there has to get out of it first. The guest may take a host atom's site while that atom stays beside it (within 3.3 Å for the lowest form, unless the path has a lower one, and about 4.7 Å on the way, or 0.3 Å more in the larger cell). It leaves out the energy to form the defect, and any trapping at others.", "method": "Plane-wave PAW DFT in our DFT code, on the host's r²SCAN lattice, with the supercell fixed and all atoms free. Forms were relaxed from many starts and joined by climbing-image elastic bands, in r²SCAN at 420 eV, in 64 sites with 2×2×2 k-points. The search then went on from its low forms and hops in 128 sites with one mean-value k-point. In all it took 61 relaxations and 24 bands in r²SCAN. r²SCAN's barrier is from single points on the deciding structures, at 520 eV with 2×2×2 k-points. HSE06's adds to each of those the change from r²SCAN to HSE06 in the 64-site cell, where both relaxed the forms and the bands. HSE06 had no search of its own. The number of unpaired electrons was held, and a path on which it changes could be lower. A charged cell has a uniform background, and no correction, which would nearly cancel in a barrier. There is no zero-point, thermal, spin–orbit or added dispersion term.", "known_errors": "Against measured barriers of interstitials, r²SCAN missed 13 in covalent semiconductors, mostly silicon, by 0.11 eV on average (at worst 0.75 too low); 5 of H, Li and He in TiO₂, SnO₂ and In₂O₃ by 0.42 eV on average (at worst 1.15 too low); and 10 loosely measured ones, most in nitrides, by 0.43 eV on average (at worst 1.15 too low). HSE06 did about as well. None was of a halogen or in HfO₂, ZrO₂ or Al₂O₃, and a measured barrier can include trapping or be along a harder direction. The search can miss a lower form or path. A second one, with other random starts and twice the effort, moved 3 of 97 barriers by over 0.1 eV. VASP, on the same structures, came within 0.02 eV of 18 r²SCAN barriers of closed-shell defects in hosts with a gap, on average, and 0.11 at worst.", "doubts": ["Some of these results are doubtful; see the notes after them."], "migration_barrier_eV": {"r2SCAN": 0.33, "HSE06": null}, "r2SCAN_barrier_is_for_travel": "in all three dimensions", "why_null": {"HSE06": "The runs for its lowest form or its highest saddle gave no result."}, "directions": {"about": "These are r²SCAN's as relaxed, and those by extent count from form A. Directions and planes are in the conventional cell, and stand for their equivalents, which together may span more dimensions than one path does. All but the lowest had a lighter search, and so are upper bounds.", "r2SCAN_barriers_by_extent_of_travel_eV": {"in all three dimensions": 0.34}}, "path": {"about": "Structures and energies here are r²SCAN's as relaxed, before the final single points, and energies count from form A. A letter stands for all of a form's copies by symmetry, and a hop may be taken either way. Up to five of the lowest forms are listed, with those on the path. Other atoms than those named may lie well off their sites.", "forms": {"A": {"r2SCAN_energy_eV": 0.0, "is": "Ni between the sites. Nearest to the guest are 3 Te at 2.59 to 2.65 Å and 3 Cd at 2.90 to 2.94 Å."}, "B": {"r2SCAN_energy_eV": 0.25, "is": "Ni between the sites. Nearest to the guest are 1 Cd at 2.44 Å and 3 Te at 2.59 to 2.62 Å."}, "C": {"r2SCAN_energy_eV": 0.28, "is": "Ni on a site of Cd, with a displaced Cd atom 2.6 Å from it. Nearest to the guest are 1 Cd at 2.59 Å and 4 Te at 2.63 to 2.66 Å."}}, "hops": [{"hop": 1, "between": ["A", "B"], "largest_moves": "Ni by 1.7 Å", "r2SCAN_energies_along_it_eV": [0.0, 0.13, 0.34, 0.28, 0.25], "is_the_highest": true, "its_moments_or_occupations_change_on_the_way": true}, {"hop": 2, "between": ["A", "A"], "largest_moves": "Ni by 1.7 Å", "r2SCAN_energies_along_it_eV": [0.0, 0.08, 0.16, 0.15, 0.02, 0.01]}], "a_sequence_of_hops_that_repeats": [1, 1, 2], "at_the_highest_saddle": "Nearest to the guest are 1 Cd at 2.56 Å, 2 Te at 2.59 to 2.60 Å and 2 Cd at 3.05 to 3.06 Å."}, "r2SCAN_as_relaxed_by_sites_in_the_supercell_eV": {"64": 0.32, "128": 0.34, "64, for the larger cell's form and saddle": 0.33}, "structures": {"about": "The cells are the host's r²SCAN ones. The atoms are those within 4.5 Å of the guest, in Å from it, as r²SCAN relaxed them. The saddle needn't lie beside the lowest form.", "space_group": "F-43m (216)", "conventional_cell_ang": [[6.557, 0.0, 0.0], [0.0, 6.557, 0.0], [0.0, 0.0, 6.557]], "supercell_ang": [[0.0, 13.115, 13.115], [13.115, 0.0, 13.115], [13.115, 13.115, 0.0]], "lowest_form": ["Ni 0.00 0.00 0.00", "Te -0.94 -0.97 2.21", "Te -0.94 2.22 -0.98", "Te 2.25 -0.97 -1.00", "Cd -2.77 0.59 0.58", "Cd 0.63 -2.78 0.55", "Cd 0.63 0.58 -2.81", "Te 2.32 2.29 2.27", "Cd 0.70 0.67 3.92", "Cd 0.70 3.93 0.65", "Cd 3.96 0.66 0.64"], "highest_saddle": ["Ni 0.00 0.00 0.00", "Cd 1.19 -1.95 1.16", "Te -0.77 -0.07 2.48", "Te 2.48 -0.07 -0.78", "Cd -2.50 1.55 0.82", "Cd 0.82 1.55 -2.51", "Te -0.72 -3.07 -0.73", "Te -0.77 3.16 -0.77", "Cd -2.47 -1.59 -2.48", "Te -4.15 -0.03 -0.83", "Te -0.82 -0.03 -4.16"]}, "notes_on_the_results": {"doubts": ["The search reached its limit of time before it had tried every likely hop, so a lower path is likelier than usual."]}, "warnings_in_any_run_including_those_set_aside": {"cutoff_below_recommended": "The cutoff of 420 eV is below the recommended 500 eV.", "changed_orbitals": "An atom's p, d or f electrons moved to other orbitals or atoms between two SCF runs.", "lost_moment": "An atom or the cell lost its initial magnetic moment.", "changed_spin": "The magnetic moment of an atom or the cell changed by 0.3 Bohr magnetons between two SCF runs.", "neb_electronic_states": "The barrier may be based on energies from two different electronic states.", "neb_end_point": "The last end point has a residual force of 0.0506 eV/Å, so the barrier from this end point is underestimated."}, "run_times": ["a first look at one charge, with several r²SCAN relaxations side by side, in our DFT code (65 atoms): 4,207 s on 16 vCPUs (AMD EPYC).", "a stretch of the search, which is many r²SCAN relaxations and elastic bands, in our DFT code, 7 runs (65 to 129 atoms): 6,146 to 9,763 s each on 32 vCPUs (AMD EPYC).", "r²SCAN single point, in our DFT code, 2 runs (65 atoms): 156 to 177 s each on 16 vCPUs (AMD EPYC).", "r²SCAN single point, at the higher cutoff and on the finer mesh, in our DFT code, 4 runs (129 atoms): 655 to 1,001 s each on 16 vCPUs (AMD EPYC).", "r²SCAN single point, at the higher cutoff and on the finer mesh, in our DFT code, 4 runs (129 atoms): 598 to 955 s each on 32 vCPUs (AMD EPYC).", "relaxations in r²SCAN and then in HSE06, in our DFT code, 2 runs (65 atoms): 911 to 2,614 s each on 32 vCPUs (AMD EPYC, Intel Xeon).", "elastic bands in r²SCAN and then in HSE06, with their ends' relaxations, in our DFT code, 3 runs (65 atoms): 5,764 to 8,617 s each on 32 vCPUs (Intel Xeon)."]}